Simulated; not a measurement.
{"formula": "NdCuIn", "space_group": "P-62m", "property": "surface energy and work function", "of": {"face": "(0 0 0 1)", "terminations": ["Cu2In3, with Nd3Cu at 2.07 Å beneath it as cut", "Nd3Cu, with Cu2In3 at 2.07 Å beneath it as cut"]}, "method": {"name": "r²SCAN on a slab", "program": "our DFT code", "known_error": "In our r²SCAN tests, work functions were 0.2 eV too low on average and up to 0.7 (37 faces of 16 crystals), and five elements' mean surface energies within 21% of measurement; compounds' are untested."}, "notes": ["The surface stress is rough: in our test on one face of a metal, it went from 0.8 to 1.9 N/m with the mesh and the thickness.", "The cut breaks 18.4 Nd–In (3.28 to 3.41 Å), 12.3 Nd–Cu (3.06 Å) and 6.1 Cu–In (2.77 Å) bonds per nm², for the two new faces together.", "The slab's two sides differ, so its energy and stress are their means, and any pair of numbers is in the order of the terminations.", "The slab is bare and stoichiometric. A learned potential (PET-OMat) chose its cut and starting positions, from which r²SCAN relaxed it, with its middle held. A reconstruction may have been missed, and no other thickness was tried.", "The remaining notes are on the crystal's structure and ground state.", "Nd is calculated as trivalent, with its 4f electrons held in the core, so their moment and levels are left out. Its PAW file is pslibrary's, regenerated with an added f projector that was set by agreement with VASP."], "structure": {"cell": {"a": 7.509, "c": 4.133}, "sites": [["Nd", "3f", 0.4147, 0, 0], ["Cu", "1a", 0, 0, 0], ["Cu", "2d", "1/3", "2/3", 0.5], ["In", "3g", 0.7543, 0, 0.5]], "relaxed_in": "r²SCAN", "starting_structure": "a calculated one from the Materials Project", "slab": {"atoms": 27, "thickness_A": 12.4, "surface_cell": {"a": 7.51, "b": 7.51, "gamma": 120.0}}}, "values": {"mean_surface_energy_J_per_m2": 1.26, "work_function_eV": [4.24, 2.81], "mean_tensile_surface_stress_averaged_over_directions_N_per_m": 0.7, "outer_atoms_move_out_from_slab_middle_A": [{"Cu": -0.13, "In": -0.02}, {"Nd": -0.09, "Cu": -0.17}]}, "ground_state": {"method": "r²SCAN", "program": "our DFT code", "energy_above_hull_meV_per_atom": 0, "magnetic_order_without_4f_moments": "none"}, "run_times": {"this_property": ["The learned potential PET-OMat, first guess at the structure, which DFT may not use (9 atoms): 10 s on 4 vCPUs (AMD EPYC).", "The learned potential PET-OMat, screening and relaxations of candidate slabs, 3 runs (at most 112 atoms): from 29 s (1 face) to 5.1 min (11 faces) on 16 vCPUs, summing to 6.3 min.", "Our DFT code, r²SCAN relaxation in a fixed cell, 5 runs (cell with vacuum): from 24 s (27 atoms, 25 k-points, 4 steps) to 4.8 min (72 atoms, 15 k-points, 5 steps) on 16 vCPUs, summing to 9.2 min.", "Our DFT code, r²SCAN single point, 7 runs: from 24 s (27 atoms, 64 k-points, cell with vacuum) to 3.4 min (36 atoms, 56 k-points, cell with vacuum) on 16 vCPUs, summing to 11 min.", "Our DFT code, r²SCAN single point, 3 runs (9 atoms): from 36 s (1,024 k-points) to 3.4 min (1,176 k-points) on 4 vCPUs (Intel Xeon), summing to 5.9 min.", "Together these used 7.5 vCPU-hours.", "These runs were for 5 cuts of its faces together."]}}